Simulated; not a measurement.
{"formula": "NaCrHfS4", "space_group": "P2/m", "property": "refractive index and optical absorption", "method": {"name": "r²SCAN by independent particles, moved to HSE06's gap, without excitons, local fields, phonons or spin–orbit coupling", "program": "dft", "known_error": "We have no test on magnets, and in our tests on 54 other crystals with direct gaps over 1.2 eV, it missed the refractive index measured below the gap by 3% on average."}, "notes": ["In a magnet one shift for all transitions is crude, and those within an ion's own shell, which colour many such crystals, are missing.", "HSE06 can open a false gap in a magnetic chalcogenide, pnictide or intermetallic compound of V, Cr, Fe, Co or Ni that is really a metal, or make a real gap far too wide: in one of our tests three times the measured one.", "The onsets share the error of HSE06's gap. In our tests on 44 magnetic insulators of 3d metals, HSE06 missed the measured gap, mostly an edge of absorption, by 0.7 eV on average, and was usually too wide.", "The remaining notes are on the crystal's structure and ground state.", "r²SCAN can choose the wrong magnetic order, or give one to a crystal that really has none."], "caution": "The crystal's structure or ground state is in some doubt; see the notes after the results.", "values": {"refractive_index_at_long_wavelengths": 2.55, "electronic_permittivity": 6.53, "refractive_index_at_589_nm": 2.91, "refractive_index_at_589_nm_by_polarisation": {"nearly perpendicular to the ab plane": 2.46, "at 4° from a": 3.01, "along b": 3.2}, "birefringence_at_long_wavelengths": 0.391, "birefringence_at_589_nm": 0.739, "abbe_number": null, "onset_of_direct_absorption_at_1_per_μm_eV": 2.28, "onset_above_band_gap_eV": 0.12, "onset_of_direct_absorption_at_10_per_μm_eV": 2.64, "direct_absorption_at_589_nm_per_μm": 0, "efficiency_of_an_ideal_solar_cell_0.5_μm_thick_by_direct_absorption_percent": 16.2}, "structure": {"cell": {"a": 6.137, "b": 3.608, "c": 6.851, "beta": 91.13}, "sites": [["Na", "1a", 0, 0, 0], ["Cr", "1c", 0, 0, 0.5], ["Hf", "1h", 0.5, 0.5, 0.5], ["S", "2m", 0.3298, 0, 0.707], ["S", "2n", 0.1486, 0.5, 0.2997]], "relaxed_in": "r²SCAN", "starting_structure": "a calculated one, made by putting other elements into a structure from the Materials Project or the Crystallography Open Database and relaxing it with the learned potential PET-OMat"}, "ground_state": {"method": "r²SCAN", "program": "dft", "energy_above_hull_meV_per_atom": 0, "magnetic_order": "antiferromagnetic"}, "notes_on_the_results": {"notes": ["Every transition is moved up by 0.51 eV, which makes the least direct gap 2.19 eV, as in HSE06. The band gap in HSE06 is 2.16 eV, and without phonons nothing is absorbed between the two.", "The transition across r²SCAN's least direct gap is weak: its Kane energy 2|p|²/m is 0.06 eV, as a mean over polarisations. The first transition at that point whose mean Kane energy is 1 eV or more lies 0.52 eV higher.", "Some polarisation reaches 1 per μm at 2.27 eV, and at 2.65 eV all of them do, a spread of 0.38 eV. The first polarisation lies along b and the last at 15° from c, 90° apart.", "Up to 9 eV, the mean ε₂, smoothed by 0.1 eV, has peaks of 7.2 at 4.0 eV, 5.6 at 5.2 eV and 6.9 at 6.6 eV.", "The mean index rises by 0.4297 from 656 to 486 nm, for an Abbe number of 4.4, which doesn't count, since the crystal absorbs at or near those wavelengths.", "Sunlight (AM1.5G) offers 11.3 mA/cm² above the band gap of 2.16 eV, of which a film 500 nm thick on a mirror, with no reflection at its front, absorbs 9.5. With only the radiative loss of a perfect absorber with that gap, a film's efficiency would be 16.2%.", "The remaining notes are on the crystal's structure and ground state.", "Without a U, the gap in r²SCAN of a compound with moments on an open d shell can be several times too narrow."]}, "run_times": {"this_property": ["HSE06 single point with band energies (14 atoms, 30 k-points, bands at 9 k-points, spin-polarised): 33 s on 16 vCPUs (AMD EPYC).", "r²SCAN single point with independent-particle optics (14 atoms, 120 k-points, 30-point k-mesh for the optics, 151 bands, k·p interpolation between the k-points, spin-polarised): 52 s on 16 vCPUs (Intel Xeon).", "r²SCAN single point with independent-particle optics (14 atoms, 120 k-points, 1 k-point for the optics, 44 empty bands, spin-polarised): 26 s on 16 vCPUs (AMD EPYC).", "Together these used 30 vCPU-minutes."]}}